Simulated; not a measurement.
{"formula": "Ba2UPuO6", "space_group": "I4/m", "property": "Bader charges", "method": {"name": "r²SCAN+U (U = 1 eV on uranium and 1 eV on Pu), with Bader's analysis of the density", "program": "our DFT code", "known_error": "In our tests on over 100 crystals, our DFT code's and VASP's mean charges of an element differed by 0.01 e in the median, and by about 0.3 e at most, in perchlorates, where our DFT code's match a calculation with all the electrons."}, "notes": ["A Bader charge is not an oxidation state: in a salt it's usually smaller, and in an alloy it also counts how the atoms share the space.", "Our own script averages the atoms' charges, and gives any maximum of the density on a bond between two like atoms of a non-metal or metalloid to those atoms.", "The values leave out spin–orbit coupling.", "The remaining notes are on the crystal's structure and ground state.", "The ground state's moments on uranium and plutonium are the spins alone, without the orbital moments that spin–orbit coupling brings. The real moments on uranium and plutonium, and their order, may be quite different, or they may vanish.", "In our tests on UO₂, CeO₂ and CeF₃, the gap in r²SCAN+U was about 1 to 3 eV too narrow (against the measured gaps in Chen and Kaltsoyannis, J. Phys. Chem. C 126, 11426, 2022; Lukens et al., Chemical Science, 2023; and Itoh et al., Journal of Luminescence, 2009).", "With spin–orbit coupling a gap in r²SCAN+U is usually too narrow, so it needn't be nearer the real one than the gap without.", "r²SCAN+U can choose the wrong magnetic order, or give one to a crystal that really has none."], "caution": "The crystal's structure or ground state is in some doubt; see the notes after the results.", "structure": {"cell": {"a": 6.195, "c": 8.955}, "sites": [["Ba", "4d", 0, 0.5, 0.25], ["U", "2a", 0, 0, 0], ["Pu", "2b", 0, 0, 0.5], ["O", "4e", 0, 0, 0.2414], ["O", "8h", 0.1776, 0.3003, 0]], "relaxed_in": "r²SCAN+U (U = 1 eV on uranium and 1 eV on Pu)", "starting_structure": "a calculated one from the Alexandria database"}, "values": {"mean_charges_e": {"Ba": 1.57, "U": 2.75, "Pu": 2.09, "O": -1.33}, "mean_basin_volumes_Å3": {"Ba": 24.5, "U": 15.1, "Pu": 17.7, "O": 15.0}}, "ground_state": {"method": "r²SCAN+U", "program": "our DFT code", "energy_above_hull_meV_per_atom": 0, "magnetic_order": "antiferromagnetic"}, "notes_on_the_results": {"notes": ["The remaining notes are on the crystal's structure and ground state.", "One compound that might be among its lowest competing phases, Ba₁₇U₁₁O₄₂ (from the Materials Project, space group P-1, with 70 atoms in its primitive cell), went uncalculated, so the energy above the hull may be too low.", "Learned potentials relaxed some other structures of this formula and put them higher, and DFT didn't calculate them, so one may still be lower.", "An order of the f orbitals strains the crystal by up to 0.2%, which is averaged out in the structure that is given."]}, "run_times": {"this_property": ["Our DFT code, r²SCAN+U single point with Bader charges (20 atoms, 108 k-points, spin-polarised): 73 s on 16 vCPUs (Intel Xeon)."]}}